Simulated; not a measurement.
{"formula": "Bi3FeMo2O12", "space_group": "C2/c", "property": "relaxed structure and ground state", "method": {"name": "revPBE", "program": "dft", "in_general": "The crystal is relaxed with density functional theory in a plane-wave PAW code, using revPBE, a GGA functional, with spin. DFT starts from a learned potential's guess (PET-MAD or PET-OMat) where that lies near the starting structure, and from the starting structure too where the guess goes far. A few collinear magnetic orders are tried wherever a moment survives, and the relaxation keeps the starting symmetry unless such an order lowers it. All this is at 0 K, for perfectly ordered crystals, without zero-point energy, spin–orbit coupling, a Hubbard U or long-range dispersion forces.", "caveats": ["Spin–orbit coupling, which is left out, may narrow or close this gap. In our tests on 266 insulators with bismuth, pooled over methods from PBE and r²SCAN to hybrids and G₀W₀, it took 0.45 eV off the gap in the median, and up to 1.7."]}, "values": {"volume_Å3_per_atom": 14.96, "density_g_per_cm3": 6.58, "formation_energy_eV_per_atom": -1.496, "band_gap_eV": 1.45, "least_direct_gap_eV": 1.47, "magnetic_order": "antiferromagnetic", "net_spin_moment_μB_per_formula_unit": 0.0, "largest_atomic_spin_moment_μB": 3.61}, "structure": {"cell": {"a": 17.235, "b": 12.157, "c": 5.391, "beta": 107.56}, "sites": [["Bi", "4e", 0, 0.1662, 0.25], ["Bi", "8f", 0.1516, 0.3917, 0.4069], ["Fe", "4e", 0, 0.6173, 0.25], ["Mo", "8f", 0.1695, 0.1317, 0.9329], ["O", "8f", 0.0482, 0.3031, 0.5239], ["O", "8f", 0.0882, 0.4576, 0.0001], ["O", "8f", 0.0932, 0.0538, 0.7146], ["O", "8f", 0.1171, 0.2108, 0.1267], ["O", "8f", 0.2145, 0.2126, 0.7408], ["O", "8f", 0.2481, 0.0467, 0.1417]], "relaxed_in": "revPBE", "starting_structure": "a calculated one from the Materials Project", "before_relaxation": {"space_group": "C2/c", "cell": {"a": 17.137, "b": 11.834, "c": 5.348, "beta": 107.61}, "sites": [["Bi", "4e", 0, 0.1559, 0.25], ["Bi", "8f", 0.1519, 0.3876, 0.41], ["Fe", "4e", 0, 0.6181, 0.25], ["Mo", "8f", 0.1681, 0.1284, 0.9244], ["O", "8f", 0.0498, 0.2967, 0.5293], ["O", "8f", 0.0879, 0.4585, 0.0076], ["O", "8f", 0.0904, 0.0475, 0.6969], ["O", "8f", 0.1158, 0.2095, 0.1231], ["O", "8f", 0.2167, 0.2124, 0.737], ["O", "8f", 0.247, 0.0416, 0.1417]]}}, "notes_on_the_results": {"notes": ["Relaxed Bi₃FeMo₂O₁₂: space group C2/c, 36 atoms in the primitive cell, 14.96 Å³ per atom, 6.58 g/cm³", "Neighbours: Bi1 has 6 O (2 at 2.21, 2 at 2.37 and 2 at 2.88 Å) [2 more O at 3.16 Å]. Bi2 has 8 O (3 at 2.27 to 2.33 and 5 at 2.62 to 2.94 Å). Fe has 4 O at 1.93 Å [FeO₄ tetrahedron, angles 101 to 124°]. Mo has 4 O at 1.75 to 1.84 Å [MoO₄ tetrahedron, angles 105 to 115°]. O1 and O2 have 1 Fe at 1.93 Å and 2 Bi at 2.21 to 2.33 Å. O3 has 1 Mo at 1.75 Å and 1 Bi at 2.88 Å (Mo–O–Bi 116°). O4 and O6 have 1 Mo at 1.80 to 1.84 Å and 2 Bi at 2.37 to 2.63 Å. O5 has 1 Mo at 1.77 Å and 2 Bi at 2.82 and 2.94 Å. The shortest Bi–Fe distance is 3.63 Å, Bi–Bi 3.70 Å, Bi–Mo 3.83 Å, Mo–Mo 3.91 Å and Fe–Fe 3.92 Å.", "Formation energy: −1.496 eV per atom, from rhombohedral Bi (space group R-3m), ferromagnetic bcc Fe (space group Im-3m), bcc Mo (space group Im-3m) and O₂ molecules.", "Magnetism: antiferromagnetic, with no net moment. Spins are opposed in half of the Fe–Fe pairs at 3.92 Å and in all at 5.39 Å. The spins form (1 1 −1) layers 1.3 to 3.6 Å apart, two up and two down. The moments within atomic spheres, whose radii are about 0.4 of each atom's shortest bond and so grow with it, are Fe ±3.61, O1 ±0.14, O2 ±0.15 μB.", "This is the lowest state found from ten collinear starts. On the structure relaxed from parallel spins, rougher runs with fewer k-points give the states these energies in meV per Fe, by the share of Fe–Fe pairs that are opposed: this order (half at 3.93 Å and none at 8.83 Å), −11.7; half at 3.93 Å and half at 8.83 Å, −11.6; half at 3.93 Å and all at 8.83 Å, −11.6; all at 3.93 Å and all at 8.83 Å, −3.9; parallel, 0. With each relaxed and with the full k-points, this state lies 11.8 meV per Fe below parallel spins. The list leaves out further states, from −3.8 up.", "Band gap (revPBE): 1.45 eV, indirect. The least direct gap is 1.47 eV. That is in the zone of the magnetic cell, which is twice as large as the crystal's primitive cell and folds its bands. Spin–orbit coupling, which is left out, may narrow or close this gap. In our tests on 266 insulators with bismuth, pooled over methods from PBE and r²SCAN to hybrids and G₀W₀, it took 0.45 eV off the gap in the median, and up to 1.7."]}, "run_times": {"this_calculation": ["The learned potential PET-OMat, first guess at the structure, which DFT may not use (36 atoms): 9 s on 4 vCPUs (Intel Xeon).", "revPBE single point, 8 runs (spin-polarised): from 8 s (36 atoms, 24 k-points) to 68 s (72 atoms, 8 k-points, light settings) on 16 vCPUs, summing to 2.6 min.", "revPBE single point, 5 runs (36 atoms, light settings): from 7 s (12 k-points) to 25 s (18 k-points, spin-polarised) on 4 vCPUs (AMD EPYC), summing to 79 s.", "revPBE relaxation, 6 runs (spin-polarised): from 11 s (36 atoms, 24 k-points, 2 steps) to 2.8 min (72 atoms, 48 k-points, 5 steps) on 16 vCPUs (AMD EPYC), summing to 6.5 min.", "revPBE single point with band energies, 3 runs (72 atoms, 48 k-points, spin-polarised): from 1.8 min (bands at 15 k-points) to 2.0 min (bands at 36 k-points) on 16 vCPUs (AMD EPYC), summing to 5.7 min.", "Together these used 4.0 vCPU-hours."]}}